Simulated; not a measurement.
{"formula": "AgCuHgGeTe4", "space_group": "I-4", "property": "band gap", "method": {"name": "HSE06, without phonons or spin–orbit coupling, but for the values that name the coupling", "program": "dft", "known_error": "In our tests on 80 compounds of Cu or Ag, HSE06 missed the measured gap by 0.35 eV on average, and was usually too narrow."}, "notes": ["The change that spin–orbit coupling makes to the gap is from HSE06 made self-consistent with it.", "The remaining notes are on the crystal's structure and ground state.", "r²SCAN+rVV10 puts Cu's and Ag's filled d levels too high, so such a compound's gap is typically 0.6 to 1.1 eV too narrow, and can close."], "caution": "Some of these results are doubtful; see the notes after them.", "structure": {"cell": {"a": 6.289, "c": 12.071}, "sites": [["Ag", "2a", 0, 0, 0], ["Cu", "2b", 0, 0, 0.5], ["Hg", "2c", 0, 0.5, 0.25], ["Ge", "2d", 0, 0.5, 0.75], ["Te", "8g", 0.2211, 0.2521, 0.6177]], "relaxed_in": "r²SCAN+rVV10", "starting_structure": "a calculated one from the Open Quantum Materials Database"}, "values": {"band_gap_eV": 0.24, "gap_type": "direct", "valence_top_at": "Γ", "conduction_bottom_at": "Γ", "least_direct_gap_eV": 0.24, "band_gap_with_spin_orbit_eV": 0.0}, "ground_state": {"method": "r²SCAN+rVV10", "program": "dft", "energy_above_hull_meV_per_atom": 8, "band_gap_eV": 0.0, "band_gap_with_spin_orbit_eV": 0.0, "magnetic_order": "none"}, "notes_on_the_results": {"notes": ["With the coupling, any gap is under 0.05 eV."]}, "run_times": {"this_property": ["HSE06 single point with band energies, 8 runs (8 atoms): from 57 s (75 k-points, bands at 1 k-point) to 3.4 min (4×4×4 k-mesh, bands at 3 k-points) on 16 vCPUs, summing to 14 min.", "HSE06 single point, 5 runs (8 atoms): from 29 s (32 k-points) to 73 s (75 k-points) on 16 vCPUs, summing to 4.1 min.", "HSE06+SOC single point (8 atoms, 4×4×4 k-mesh): 12 min on 16 vCPUs (AMD EPYC).", "Together these used 8.0 vCPU-hours."]}}